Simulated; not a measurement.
{"series": "Selective deposition: each precursor on Si₀.₅Ge₀.₅(100)-(2×1), with one Cl on each dimer atom", "what_changes": "the precursor", "about": "These values are gathered from the members' own records, and the series may have further members that aren't given here. A pair of members is compared in the methods that have both. The methods disagree on it if two put it in opposite orders, each by more than any stated margin, and it's otherwise too close to tell if one is within that margin. Signs are counted likewise. A percentage is null where the mean size is within the margin. Agreement between methods doesn't show that they're right.", "quantities": [{"quantity": "the whole molecule's adsorption energy, in eV", "methods_and_checks": ["Plane-wave PAW DFT on slabs in the DFT code. Learned potentials proposed the structures, r²SCAN+rVV10 converged them, and any other method is a single point on those. Energies have no zero-point terms. The fastest of the searched reactions is taken for each member, by transition-state theory at 250 °C and 10 Pa, so its sort can change along the series. No rate can exceed the gas's collisions with a site. A star marks what is bound to the surface, and an amorphous face is one small patch, whose sites may not be typical. A product can fall back until its by-product leaves, or until a further step uses it up, which is assumed to take a second. An H atom that splits off an arriving molecule on a metal is assumed not to return. This method's transition states missed our check against measurements: r²SCAN+rVV10 put 18 of 19, mostly of small molecules on silicon and metals, lower against the gas than experiments do, and was off by 0.38 eV on average (76% of their mean size, or 3.7 decades in a rate at 250 °C), and rev-vdW-DF2 by 0.30 eV (59%). A second check judged r²SCAN+rVV10's mean errors by pass marks that we fixed beforehand. Its measurements are mostly of small molecules, and its desorptions mostly of weakly bound ones, near 200 K. The 55 free-energy barriers to desorption from metals were 22% off, mostly too high, which passes, but is no better than guessing one value for all (rev-vdW-DF2 was 30% off, mostly too low, and misses). Without Au and Ag r²SCAN+rVV10's error is 32%, which would miss. The 31 on bare oxides and graphite were 18% off, which passes (rev-vdW-DF2 was 29% off, and misses). The 20 prefactors of desorption were 1.5 decades off, mostly too high, which only just passes, but is no better than guessing one value for all. The 16 free-energy barriers to a first reaction on metals were 26% off, mostly too low, which misses (rev-vdW-DF2 was 26% off, mostly too low, and misses). The 14 free-energy barriers to a layer's decomposition on metals were 51% off, mostly too high, which misses, and is no better than guessing one value for all (rev-vdW-DF2 was 50% off, and misses). The worst was four times too high, in a perfect layer that left its fragments no free site, and 3 more layers gave no value. The 10 chances that a precursor reacts at a collision were 4.2 decades off, too high in 8, which misses, and is no better than guessing one value for all (rev-vdW-DF2 was 4.0 decades off, too high in 8, and misses). About half of those references are our estimates from the dose that saturates a face, whereas the calculation is for its best site. The 12 chances that H₂ or CH₄ reacts at a collision with a metal were 1.6 decades off, too high in 12, which passes (rev-vdW-DF2 was 1.0 decades off, too high in 10, and passes). The 43 full layers' densities were 27% off, which misses. On metals the outcome was right for 42 of 43 molecules that react on heating, and 18 of 27 that leave whole, which misses. Another 5 of its slowest cases hadn't ended. No rate was checked for a precursor of Mo, Ru or Hf, on a native oxide, or for any precursor on a layer. These are calculated steps on ideal slabs, and no forecast of whether or where a film grows, even where the methods agree. A rule that we built on such steps called 22 of 50 published cases of selective deposition rightly (44%), where always saying “no selectivity” gets 25."], "members": [{"member": "AsH₃ [arsine]", "r²SCAN+rVV10": -0.16, "rev-vdW-DF2": -0.14, "optB88-vdW": -0.2, "HSE06-D3(BJ)": -0.21, "ωB97M-V": -0.17}, {"member": "BCl₃ [boron trichloride]", "r²SCAN+rVV10": -0.26, "rev-vdW-DF2": -0.23, "optB88-vdW": -0.34, "HSE06-D3(BJ)": -0.31, "ωB97M-V": -0.29}, {"member": "GeH₄ [germane]", "r²SCAN+rVV10": -0.14, "rev-vdW-DF2": -0.13, "optB88-vdW": -0.2, "HSE06-D3(BJ)": -0.19, "ωB97M-V": -0.16}, {"member": "Ge₂H₆ [digermane]", "note": "The search for poses also met a reacted state (Ge₂H₆ → GeH₃* + GeH₃(Cl)*, with what it took from the face in brackets) at about -0.5 eV in r²SCAN+rVV10, below the bound molecule and every product on the surface that is given. No path to it is given, so the molecule may be held more firmly than these values and rates suggest.", "r²SCAN+rVV10": -0.25, "rev-vdW-DF2": -0.23, "optB88-vdW": -0.34, "HSE06-D3(BJ)": -0.33, "ωB97M-V": -0.29}, {"member": "PCl₃ [phosphorus trichloride]", "r²SCAN+rVV10": -0.31, "rev-vdW-DF2": -0.28, "optB88-vdW": -0.4, "HSE06-D3(BJ)": -0.38, "ωB97M-V": -0.35}, {"member": "PH₂(tBu) [(tert-butyl)phosphine]", "note": "The search for poses also met a reacted state at about -0.5 eV in r²SCAN+rVV10, below the bound molecule and every product on the surface that is given. No path to it is given, so the molecule may be held more firmly than these values and rates suggest.", "r²SCAN+rVV10": -0.35, "rev-vdW-DF2": -0.31, "optB88-vdW": -0.44, "HSE06-D3(BJ)": -0.47, "ωB97M-V": -0.33}, {"member": "PH₃ [phosphine]", "r²SCAN+rVV10": -0.15, "rev-vdW-DF2": -0.14, "optB88-vdW": -0.2, "HSE06-D3(BJ)": -0.19, "ωB97M-V": -0.17}, {"member": "SiCl₄ [silicon tetrachloride]", "r²SCAN+rVV10": -0.29, "rev-vdW-DF2": -0.26, "optB88-vdW": -0.38, "HSE06-D3(BJ)": -0.36, "ωB97M-V": -0.32}, {"member": "SiHCl₃ [trichlorosilane]", "r²SCAN+rVV10": -0.28, "rev-vdW-DF2": -0.25, "optB88-vdW": -0.37, "HSE06-D3(BJ)": -0.36, "ωB97M-V": -0.32}, {"member": "SiH₂Cl₂ [dichlorosilane]", "r²SCAN+rVV10": -0.25, "rev-vdW-DF2": -0.23, "optB88-vdW": -0.33, "HSE06-D3(BJ)": -0.31, "ωB97M-V": -0.28}, {"member": "SiH₃Cl [chlorosilane]", "r²SCAN+rVV10": -0.2, "rev-vdW-DF2": -0.19, "optB88-vdW": -0.27, "HSE06-D3(BJ)": -0.26, "ωB97M-V": -0.23}, {"member": "SiH₃Me [methylsilane]", "r²SCAN+rVV10": -0.2, "rev-vdW-DF2": -0.18, "optB88-vdW": -0.26, "HSE06-D3(BJ)": -0.23, "ωB97M-V": -0.22}, {"member": "SiH₄ [silane]", "r²SCAN+rVV10": -0.14, "rev-vdW-DF2": -0.13, "optB88-vdW": -0.19, "HSE06-D3(BJ)": -0.18, "ωB97M-V": -0.16}, {"member": "Si₂H₆ [disilane]", "note": "The search for poses also met a reacted state (Si₂H₆ → SiH₃* + SiH₃(Cl)*, with what it took from the face in brackets) at about -0.8 eV in r²SCAN+rVV10, below the bound molecule and every product on the surface that is given. No path to it is given, so the molecule may be held more firmly than these values and rates suggest.", "r²SCAN+rVV10": -0.23, "rev-vdW-DF2": -0.23, "optB88-vdW": -0.33, "HSE06-D3(BJ)": -0.31, "ωB97M-V": -0.28}, {"member": "Si₃H₈ [trisilane]", "r²SCAN+rVV10": -0.32, "rev-vdW-DF2": -0.32, "optB88-vdW": -0.46, "HSE06-D3(BJ)": -0.43, "ωB97M-V": -0.39}]}, {"quantity": "the energy of the fastest reaction's top, from the reactants, in eV", "methods_and_checks": ["Plane-wave PAW DFT on slabs in the DFT code. Learned potentials proposed the structures, r²SCAN+rVV10 converged them, and any other method is a single point on those. Energies have no zero-point terms. The fastest of the searched reactions is taken for each member, by transition-state theory at 250 °C and 10 Pa, so its sort can change along the series. No rate can exceed the gas's collisions with a site. A star marks what is bound to the surface, and an amorphous face is one small patch, whose sites may not be typical. A product can fall back until its by-product leaves, or until a further step uses it up, which is assumed to take a second. An H atom that splits off an arriving molecule on a metal is assumed not to return. This method's transition states missed our check against measurements: r²SCAN+rVV10 put 18 of 19, mostly of small molecules on silicon and metals, lower against the gas than experiments do, and was off by 0.38 eV on average (76% of their mean size, or 3.7 decades in a rate at 250 °C), and rev-vdW-DF2 by 0.30 eV (59%). A second check judged r²SCAN+rVV10's mean errors by pass marks that we fixed beforehand. Its measurements are mostly of small molecules, and its desorptions mostly of weakly bound ones, near 200 K. The 55 free-energy barriers to desorption from metals were 22% off, mostly too high, which passes, but is no better than guessing one value for all (rev-vdW-DF2 was 30% off, mostly too low, and misses). Without Au and Ag r²SCAN+rVV10's error is 32%, which would miss. The 31 on bare oxides and graphite were 18% off, which passes (rev-vdW-DF2 was 29% off, and misses). The 20 prefactors of desorption were 1.5 decades off, mostly too high, which only just passes, but is no better than guessing one value for all. The 16 free-energy barriers to a first reaction on metals were 26% off, mostly too low, which misses (rev-vdW-DF2 was 26% off, mostly too low, and misses). The 14 free-energy barriers to a layer's decomposition on metals were 51% off, mostly too high, which misses, and is no better than guessing one value for all (rev-vdW-DF2 was 50% off, and misses). The worst was four times too high, in a perfect layer that left its fragments no free site, and 3 more layers gave no value. The 10 chances that a precursor reacts at a collision were 4.2 decades off, too high in 8, which misses, and is no better than guessing one value for all (rev-vdW-DF2 was 4.0 decades off, too high in 8, and misses). About half of those references are our estimates from the dose that saturates a face, whereas the calculation is for its best site. The 12 chances that H₂ or CH₄ reacts at a collision with a metal were 1.6 decades off, too high in 12, which passes (rev-vdW-DF2 was 1.0 decades off, too high in 10, and passes). The 43 full layers' densities were 27% off, which misses. On metals the outcome was right for 42 of 43 molecules that react on heating, and 18 of 27 that leave whole, which misses. Another 5 of its slowest cases hadn't ended. No rate was checked for a precursor of Mo, Ru or Hf, on a native oxide, or for any precursor on a layer. These are calculated steps on ideal slabs, and no forecast of whether or where a film grows, even where the methods agree. A rule that we built on such steps called 22 of 50 published cases of selective deposition rightly (44%), where always saying “no selectivity” gets 25."], "members": [{"member": "AsH₃ [arsine]", "note": "Cl* + AsH₃ → AsH₂* + HCl.", "r²SCAN+rVV10": 0.84, "rev-vdW-DF2": 0.85, "optB88-vdW": 0.85, "HSE06-D3(BJ)": 0.69, "ωB97M-V": 0.96}, {"member": "BCl₃ [boron trichloride]", "note": "BCl₃ → BCl₂* + Cl*, with further changes of bonds, opening one of the face's Si–Ge bonds. Bonds other than its own changed too, and the energies include that.", "r²SCAN+rVV10": 1.67, "rev-vdW-DF2": 1.48, "optB88-vdW": 1.33, "HSE06-D3(BJ)": 1.58, "ωB97M-V": 1.5}, {"member": "GeH₄ [germane]", "note": "Cl* + GeH₄ → H* + GeH₃Cl.", "r²SCAN+rVV10": 1.26, "rev-vdW-DF2": 1.14, "optB88-vdW": 1.08, "HSE06-D3(BJ)": 1.16}, {"member": "Ge₂H₆ [digermane]", "note": "Cl* + Ge₂H₆ → H* + GeH₂(GeH₃)Cl. The search for poses also met a reacted state (Ge₂H₆ → GeH₃* + GeH₃(Cl)*, with what it took from the face in brackets) at about -0.5 eV in r²SCAN+rVV10, below the bound molecule and every product on the surface that is given. No path to it is given, so the molecule may be held more firmly than these values and rates suggest.", "r²SCAN+rVV10": 1.17, "rev-vdW-DF2": 1.04, "optB88-vdW": 0.92, "HSE06-D3(BJ)": 1.04, "ωB97M-V": 1.19}, {"member": "PCl₃ [phosphorus trichloride]", "note": "PCl₃ → PCl₂* + Cl*, opening one of the face's Si–Ge bonds.", "r²SCAN+rVV10": 1.75, "optB88-vdW": 1.41, "HSE06-D3(BJ)": 1.76}, {"member": "PH₂(tBu) [(tert-butyl)phosphine]", "note": "Cl* + PH₂(tBu) → PH(tBu)* + HCl. The search for poses also met a reacted state at about -0.5 eV in r²SCAN+rVV10, below the bound molecule and every product on the surface that is given. No path to it is given, so the molecule may be held more firmly than these values and rates suggest.", "r²SCAN+rVV10": 0.41, "rev-vdW-DF2": 0.42, "optB88-vdW": 0.31, "HSE06-D3(BJ)": 0.28, "ωB97M-V": 0.29}, {"member": "SiCl₄ [silicon tetrachloride]", "note": "SiCl₄ → SiCl₃* + Cl*, opening one of the face's Si–Ge bonds.", "r²SCAN+rVV10": 2.86, "rev-vdW-DF2": 2.56, "optB88-vdW": 2.41}, {"member": "SiHCl₃ [trichlorosilane]", "note": "Cl* + SiHCl₃ → H* + SiCl₄.", "r²SCAN+rVV10": 1.47, "rev-vdW-DF2": 1.41, "optB88-vdW": 1.3, "HSE06-D3(BJ)": 1.39, "ωB97M-V": 1.61}, {"member": "SiH₂Cl₂ [dichlorosilane]", "note": "Cl* + SiH₂Cl₂ → H* + SiHCl₃.", "r²SCAN+rVV10": 1.13, "rev-vdW-DF2": 1.04, "optB88-vdW": 0.95, "HSE06-D3(BJ)": 1.02, "ωB97M-V": 1.12}, {"member": "SiH₃Cl [chlorosilane]", "note": "Cl* + SiH₃Cl → H* + SiH₂Cl₂.", "r²SCAN+rVV10": 1.2, "rev-vdW-DF2": 1.15, "optB88-vdW": 1.1, "HSE06-D3(BJ)": 1.14, "ωB97M-V": 1.32}, {"member": "SiH₃Me [methylsilane]", "note": "Cl* + SiH₃Me → H* + SiH₂MeCl.", "r²SCAN+rVV10": 1.04, "rev-vdW-DF2": 0.95, "optB88-vdW": 0.89, "HSE06-D3(BJ)": 0.95, "ωB97M-V": 1.01}, {"member": "SiH₄ [silane]", "note": "Cl* + SiH₄ → H* + SiH₃Cl.", "r²SCAN+rVV10": 1.2, "rev-vdW-DF2": 1.1, "optB88-vdW": 1.05, "HSE06-D3(BJ)": 1.1, "ωB97M-V": 1.18}, {"member": "Si₂H₆ [disilane]", "note": "Cl* + Si₂H₆ → H* + SiH₂(SiH₃)Cl. The search for poses also met a reacted state (Si₂H₆ → SiH₃* + SiH₃(Cl)*, with what it took from the face in brackets) at about -0.8 eV in r²SCAN+rVV10, below the bound molecule and every product on the surface that is given. No path to it is given, so the molecule may be held more firmly than these values and rates suggest.", "r²SCAN+rVV10": 1.19, "rev-vdW-DF2": 1.1, "optB88-vdW": 1.02, "HSE06-D3(BJ)": 1.07, "ωB97M-V": 1.23}, {"member": "Si₃H₈ [trisilane]", "note": "Cl* + Si₃H₈ → H* + SiH(SiH₃)₂Cl.", "r²SCAN+rVV10": 1.1, "rev-vdW-DF2": 1.03, "optB88-vdW": 0.88, "HSE06-D3(BJ)": 0.96, "ωB97M-V": 0.98}]}, {"quantity": "the fastest reaction's barrier from the bound molecule, in eV"}, {"quantity": "the fastest reaction's effective free-energy barrier G at 250 °C and 10 Pa, in eV, such that its rate for a site is (kT/h) exp(−G/kT)"}]}